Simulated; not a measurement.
{"step": "CH3CC* → CH3C* + C*", "face": "Ru(0001)", "about": "Part of a network of reactions for the thermal atomic layer deposition of Ru on itself. The slab was cut from the crystal at rev-vdW-DF2's lattice (a = 2.711, c = 4.276 Å), and is 6.4 Å thick, with its lowest 50% of atoms held. In rev-vdW-DF2's tests of this slab with Cl, CO and an adatom, a finer k-mesh than the energies' moved an energy of adsorption by up to 0.01 eV (0.5%), a wider cell (where the site was the same) by 0.01 eV (0.6%), and more held layers by 0.07 eV (3.3%), where the percentages are of those energies' mean size.", "method": "Plane-wave PAW DFT in our DFT code. rev-vdW-DF2 made the structures and vibrations, from starts that learned potentials proposed, and r²SCAN+rVV10, optB88-vdW and RPBE are single points on those structures. optB88-vdW is close kin to rev-vdW-DF2, so their agreement shows little, and RPBE has no dispersion, so it binds large fragments too weakly. A star marks what is adsorbed. Each fragment is alone in its cell on a clean face, where a film that grows is crowded and rough. Energies are electronic, with no zero-point energy unless they say so. The slab is Ru64, with its lowest 32 atoms held, in a cell of 1.02 nm² by 22.5 Å, with a dipole correction. Its k-mesh is 2×2 shifted for structures and 3×3 shifted for energies, which are extrapolated from a Gaussian smearing of 0.2 eV. Each energy had a search for lower electronic states. rev-vdW-DF2's also tested for a magnet, and the other methods have spin only where it found one. Wavenumbers are with the slab held still, so by the reduced mass the stretch of a bond to one of its atoms is too low, by up to about half where that atom is much the lighter. Reactants and products are each at their lowest found, and apart, from runs that aren't among those timed here. Atoms count as bonded within 1.22 times the sum of their covalent radii plus 0.1 Å, and hollows of different stacking aren't told apart.", "search": "The learned potential PET-MAD began 18 scans and 40 guesses with the bonds half made, and refined the lowest, which it also tried at 24 other places. Another learned potential climbed from 32 copies of the lowest tops. DFT tried 2 of the lowest paths, and a lower one may exist. Moves between sites and conformers are taken to be faster than the step. One calculator jumped between all these structures, which is the likely cause of any warning on its trajectory's energy.", "known_errors": ["Against 15 barriers of small molecules on Ru, Rh, Ir and NiAl, derived from measurements (three are those of functionals that match molecular beams, one of them RPBE), the mean absolute error was 0.41 eV (46% of the mean size) in rev-vdW-DF2, 0.50 (55%) in r²SCAN+rVV10, 0.35 (39%) in optB88-vdW and 0.16 (18%) in RPBE. On average rev-vdW-DF2 put the 7 from the gas 0.56 eV (77%) too low, the 5 splittings on the surface 0.29 eV (31%) too low and the 3 recombinations 0.28 eV (22%) too high. In rev-vdW-DF2, 29 differences between them of over 0.2 eV (0.87 on average) were 58% off, and 86% had the right sign. So rev-vdW-DF2 missed our pass mark (0.2 eV and 25%, with differences under 50% off and 85% right in sign). RPBE met it. Trends between faces are barely tested. No measured case had a halogen, a precursor or a large ligand, or was on Mo or a silicide.", "A random 162 steps were searched again on PET-MAD alone, about three times as hard and from another seed. In rev-vdW-DF2 its top was over 0.1 eV lower (about 14% of a typical barrier) in 24, and that much higher in 11. Only 10 of the lower ones were converged saddles that lead to the products, and those were at most 0.5 eV lower.", "As a test of the program alone, VASP made r²SCAN+rVV10 single points on the same structures for 1099 steps of smaller fragments without spin. Its barriers differed from our DFT code's by a mean 0.004 eV (0.6% of their mean size), and by at most 0.03."], "outcome": "The top is a saddle that was converged on DFT's forces, with a negative curvature along its mode. DFT relaxations from its two sides gave the structures before and after it. Those could stop at 0.05 eV/Å, so either may be a shelf and no true minimum.", "top_above_the_reactants_eV": {"rev-vdW-DF2": 0.95, "r²SCAN+rVV10": 0.98, "optB88-vdW": 0.95, "RPBE": 0.96, "range": "0.03 eV, 3% of their mean size (0.03 eV without RPBE)"}, "reaction_energy_eV": {"rev-vdW-DF2": -0.33, "r²SCAN+rVV10": -0.43, "optB88-vdW": -0.35, "RPBE": -0.28, "range": "0.15 eV, 43% of their mean size (0.10 eV without RPBE)", "signs": "agree"}, "rates": {"about": "By transition-state theory, at kT/h over the highest in free energy of the top and the two sides, with no tunnelling, diffusion or count of equivalent paths. Where two fragments meet, a constant is per site, and is to be multiplied by both coverages. The adsorbate's atoms vibrate harmonically on a rigid slab, with imaginary modes and those under 50 cm⁻¹ raised to that, which understates the entropy of what is loosely bound.", "°C": [200, 300, 400], "forward": {"rev-vdW-DF2_zero_point_change_to_the_top_eV": -0.05, "rev-vdW-DF2_prefactor_over_the_top_at_300_°C_per_s": "5.3e+12", "log10_rate_constant_per_s": {"rev-vdW-DF2": [3.1, 4.8, 6.0], "r²SCAN+rVV10": [2.9, 4.6, 5.9], "optB88-vdW": [3.2, 4.9, 6.1], "RPBE": [3.0, 4.7, 5.9], "range": [0.3, 0.3, 0.2], "range_without_RPBE": [0.3, 0.3, 0.2]}}, "backward": {"rev-vdW-DF2_zero_point_change_to_the_top_eV": -0.02, "rev-vdW-DF2_prefactor_over_the_top_at_300_°C_per_s": "3.8e+12", "log10_rate_constant_per_s": {"rev-vdW-DF2": [-0.9, 1.4, 3.1], "r²SCAN+rVV10": [-2.2, 0.4, 2.2], "optB88-vdW": [-1.1, 1.3, 3.0], "RPBE": [-0.5, 1.8, 3.4], "range": [1.7, 1.4, 1.2], "range_without_RPBE": [1.3, 1.0, 0.9]}}}, "in_rev-vdW-DF2": {"apart": {"CH3CC*": "C to 3 Ru (×2)", "C*": "C to 3 Ru", "CH3C*": "C to 3 Ru"}, "along_the_path": {"before": {"eV_against_the_top_on_the_structures_mesh": -0.97, "parting_C1–C2_Å": 1.39, "bonded": "C to 3 Ru (×2)"}, "top": {"eV_against_the_top_on_the_structures_mesh": 0.0, "parting_C1–C2_Å": 2.07, "bonded": "C to 3 Ru; C to 2 Ru"}, "after": {"eV_against_the_top_on_the_structures_mesh": -1.08, "parting_C1–C2_Å": 2.94, "bonded": "C to 3 Ru (×2)"}}, "at_the_top": {"bonds_to_the_slab_Å": {"C1–Ru(s)": [1.91, 1.93, 1.99], "C2–Ru(s)": [1.95, 2.05]}, "own_bonds_Å": {"C2–C3": 1.49, "C3–H4": 1.1, "C3–H5": 1.1, "C3–H6": 1.1}, "bader_charge_e": -0.79, "bader_charges_e": {"C1": -0.59, "C2": -0.37, "C3": 0.04, "H4": 0.04, "H5": 0.04, "H6": 0.04}, "work_function_eV": {"clean": 5.3, "with_it": 4.9}, "d_band_centre_of_the_bonded_atoms_when_clean_eV": -1.46, "largest_move_of_a_slab_atom_Å": 0.15, "wavenumbers_cm-1": "280i 93 137 180 349 372 450 509 568 930 976 1118 1327 1390 1406 2923 2986 3007", "structure_Å": "C1 0.00 0.00 1.11; C2 -1.47 1.39 1.54; C3 -1.54 1.42 3.02; H4 -0.56 1.23 3.49; H5 -2.27 0.69 3.40; H6 -1.89 2.42 3.32; Ru(s) -1.47 -0.74 0.10; Ru(s) -0.02 1.73 0.13; Ru(s) 1.43 -0.74 0.08; Ru(s) -2.74 1.65 0.08"}}, "run_times": ["a search for a fragment's poses with the learned potential PET-MAD (70 atoms): 164 s on 16 vCPUs (AMD EPYC).", "a search for a step's saddles with the learned potential PET-MAD (70 atoms): 744 s on 16 vCPUs (AMD EPYC).", "rev-vdW-DF2 search for a saddle and its ends in our DFT code, with the learned potential PET-MAD choosing the steps (70 atoms): 421 s on 16 vCPUs (AMD EPYC).", "rev-vdW-DF2 relaxation of a slab in our DFT code (64 atoms): 29 s on 16 vCPUs (AMD EPYC).", "rev-vdW-DF2 single point on a slab in our DFT code, with a search for lower electronic states, 3 runs (64 to 70 atoms): 16 to 310 s each on 16 vCPUs (AMD EPYC).", "r²SCAN+rVV10 single point on a slab in our DFT code, with a search for lower electronic states, 2 runs (64 to 70 atoms): 130 to 139 s each on 16 vCPUs (AMD EPYC).", "optB88-vdW single point on a slab in our DFT code, with a search for lower electronic states, 2 runs (64 to 70 atoms): 32 to 38 s each on 16 vCPUs (AMD EPYC).", "RPBE single point on a slab in our DFT code, with a search for lower electronic states, 2 runs (64 to 70 atoms): 24 to 45 s each on 16 vCPUs (AMD EPYC).", "searches for saddles and their ends with a learned potential, and not DFT (70 atoms): 20 s on one shared H100.", "rev-vdW-DF2 force constants of an adsorbate by finite differences in our DFT code (70 atoms): 404 s on 16 vCPUs (AMD EPYC)."]}